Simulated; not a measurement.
{"formula": "BaMoO4", "space_group": "C2/m", "property": "elastic stiffness", "method": {"name": "r²SCAN, from the stresses under small strains with the atoms relaxed, at 0 K", "program": "dft", "known_error": "In our tests of r²SCAN on semiconductors and insulators without moments, the bulk modulus was typically 6% from the measured one (167 crystals), and the shear modulus 4%, mostly too high (57)."}, "notes": ["The remaining notes are on the crystal's structure and ground state.", "In a wide-gap oxide of Ti, V, Nb, Ta, Mo or W, the gap in r²SCAN is typically 0 to 15% below the measured edge of absorption, by our tests."], "caution": "Some of these results are doubtful; see the notes after them.", "structure": {"cell": {"a": 10.31, "b": 11.833, "c": 7.429, "beta": 83.18}, "sites": [["Ba", "4g", 0, 0.1971, 0], ["Ba", "4i", 0.3182, 0, 0.3434], ["Mo", "4h", 0, 0.207, 0.5], ["Mo", "4i", 0.2991, 0, 0.8743], ["O", "4i", 0.1309, 0, -0.1541], ["O", "4i", 0.4007, 0, 0.6667], ["O", "8j", 0.1023, 0.1259, 0.3418], ["O", "8j", 0.0912, 0.2875, 0.6417], ["O", "8j", 0.1686, 0.3797, -0.0029]], "relaxed_in": "r²SCAN", "starting_structure": "a guess, made by putting other elements into another crystal's structure, and relaxing or resizing it with learned potentials"}, "values": {"bulk_modulus_GPa": null, "shear_modulus_GPa": null, "young_modulus_GPa": null, "poisson_ratio": null, "elastically_stable": null, "elastic_constants_GPa": null, "density_g_per_cm3": 4.39}, "measured": ["Measured on BaMoO4 (scheelite, I41/a): density 4.87 g/cm³ (X-ray density, X-ray diffraction).", "Measured on BaMoO4 (I41/a): density 4.975 g/cm³ (298 K)."], "ground_state": {"method": "r²SCAN", "program": "dft", "energy_above_hull_meV_per_atom": 65, "magnetic_order": "none"}, "notes_on_the_results": {"notes": ["A strain of about 1% moves atoms by up to 1.06 Å, and that cell ends about 12 meV per atom below the relaxed crystal. So the crystal is unstable, or only a small barrier keeps it from a lower structure, and there are no reliable elastic constants. Atoms of the site O1, counting that element's sites in the structure's order, move furthest, one of them roughly along [11−1], under the strain ε₂ = −1%, ε₄ = −1.5%, ε₆ = −0.3% (x along a and y in the plane of a and b).", "A linear fit to the stresses all the same gives, in GPa, C₁₁ = 54.3, C₁₂ = 34.8, C₁₃ = 15.5, C₂₂ = 29.4, C₂₃ = 1.8, C₃₃ = 79.3, C₄₄ = −60.1, C₅₅ = 12.9, C₆₆ = 32.2, C₁₅ = −6.7, C₂₅ = −4.4, C₃₅ = 7.1, C₄₆ = −40.0 (atoms relaxed under strains of about 1%, x along a and y in the plane of a and b). By those the crystal would be mechanically unstable, but such a fit can't show that it is. These numbers may be far off, and don't count as results.", "That fit includes the lower structure's stress, so its numbers aren't this crystal's.", "The remaining notes are on the crystal's structure and ground state.", "The crystal's relaxation moved far from the starting structure.", "The crystal lies 65 meV per atom above another structure of this formula, a measured one (COD 2300459) in space group I4_1/a."]}, "run_times": {"this_property": ["r²SCAN relaxation in a fixed cell for the elastic constants, 8 runs (24 atoms, 48 k-points): from 20 s (5 steps) to 2.4 min (10 steps) on 16 vCPUs (Intel Xeon), summing to 9.1 min."]}}